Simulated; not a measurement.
{"material": "amorphous Al₁₁Te₈₉ oxide", "family": "optical oxide films and glasses", "design": {"base": "Te", "second": "Al", "second_percent": 11, "third": null, "third_percent": 0, "fourth": null, "fourth_percent": 0}, "nominal_atomic_percent": {"Al": 3.74, "O": 66.04, "Te": 30.22}, "method": "One cell of this glass, which learned potentials quenched from the melt and DFT then relaxed. One cell's values scatter about the glass's. Springs kept the hot anions from pairing. So fast a quench leaves more disorder than a real glass has, and the composition may really crystallise or unmix. VASP then calculated the cells in r²SCAN+rVV10 at one k-point, without spin. A cell counts as relaxed if no force is over 0.15 eV/Å. A learned potential proposes how the ions follow a strain or a field, and directions in which it slides are pinned. That can leave one cell's modulus a fifth too high. The moduli are Voigt's averages, an upper bound. Neighbours are counted within 1.32 times the cation's usual distance to its three nearest anions, and their means are over the cations. The mean bond length averages each kind of bond's median. The formation energy is from the elements' crystals and molecules, whose runs had their own cutoff and k-meshes, with no correction. The electrons' responses are plain r²SCAN's. The spectrum is of independent electrons on a finer mesh, with the empty bands raised by HSE06's shift. Tauc's line is fitted where α is 30,000 to 200,000 per cm, and no gap is given where it ends well below the cells' lowest transitions. The index is at 633 nm, from ε∞ in a finite field, with that spectrum's dispersion.", "check_against_measurements": {"summary": "Against measurements on dense films and bulk glasses of oxides and oxynitrides, this method's mean error, and its root-mean-square error in a change, were: density 1% low and 5% (45 cases); Young's modulus 18% low and 21% (29 cases); index 1% high and 3% (34 cases); dielectric constant κ 3% low and 37% (76 cases); Tauc gap 13% low and 23% (31 cases, and 1 with no value). Over amorphous materials of all sorts, they were 1% high and 2% for 50 bond lengths, and 1% high and 13% for 53 coordination numbers. No formation energy or thermal conductivity was compared.", "properties": {"density": {"bar": "met", "least_change_taken_as_resolved": "12%"}, "Young's modulus": {"bar": "missed, with an error in a change of 21% (23% among films), against a bar of 11% and 64% for predicting no change", "least_change_taken_as_resolved": "26%"}, "refractive index": {"bar": "missed, with an error in a change of 4.1% among films, against a bar of 3.5% and 19% for predicting no change", "least_change_taken_as_resolved": "7%"}, "dielectric constant κ": {"bar": "missed, with an error in a change of 37% (45% among films), against a bar of 15% and 90% for predicting no change", "least_change_taken_as_resolved": "57%"}, "Tauc gap": {"bar": "missed, with an error in a change of 23%, against a bar of 9% and 39% for predicting no change", "least_change_taken_as_resolved": "26%"}, "mean bond length": {"bar": "missed, with an error in a change of 2.7% among films, against a bar of 2% and 22% for predicting no change", "least_change_taken_as_resolved": "4%"}, "mean coordination number": {"bar": "missed, with an error in a change of 13% (15% among films), against a bar of 10% and 69% for predicting no change", "least_change_taken_as_resolved": "17%"}}}, "atoms_in_the_cell": {"Al": 2, "O": 65, "Te": 31}, "density_g_per_cm3": 5.514, "youngs_modulus_gpa": 45.169, "mean_coordination": 3.97, "mean_bond_length_angstrom": 1.947, "formation_energy_ev_per_atom": -1.202, "bulk_modulus_gpa": 29.163, "shear_modulus_gpa": 18.186, "failures": [], "structure_from_the_learned_potential": {"cubic_cell_side_angstrom": 11.264, "positions_angstrom": {"Al": [[0.358, 9.062, 1.012], [7.977, 2.869, 10.532]], "O": [[5.836, 3.725, 7.195], [8.408, 9.958, 5.451], [10.445, 2.989, 1.688], [1.626, 0.991, 6.081], [3.195, 7.441, 10.474], [5.539, 10.131, 6.057], [7.026, 6.399, 2.018], [1.157, 9.814, 7.821], [4.747, 4.795, 4.131], [10.649, 2.708, 6.257], [1.245, 10.185, 11.259], [5.57, 8.427, 10.284], [11.206, 4.058, 10.441], [4.42, 8.14, 1.563], [5.041, 6.473, 8.092], [2.507, 2.773, 10.586], [4.536, 0.969, 0.357], [11.008, 1.124, 3.986], [3.173, 0.043, 8.085], [0.166, 1.45, 11.197], [4.302, 1.692, 6.521], [3.486, 5.379, 1.197], [7.341, 4.117, 0.324], [9.873, 9.316, 1.001], [3.645, 9.063, 3.9], [8.817, 4.49, 6.176], [0.878, 5.165, 5.373], [11.147, 9.364, 5.605], [0.803, 7.408, 0.723], [6.496, 8.896, 3.732], [9.849, 5.971, 8.873], [0.699, 7.761, 9.363], [9.314, 8.283, 3.432], [5.233, 2.696, 2.49], [10.923, 1.761, 8.56], [1.117, 9.434, 2.588], [0.936, 5.297, 2.69], [4.679, 4.722, 9.691], [1.719, 1.653, 2.049], [8.832, 3.465, 9.153], [9.812, 5.555, 3.832], [1.42, 7.494, 6.581], [5.078, 11.235, 3.01], [8.412, 0.651, 8.178], [9.415, 6.102, 0.548], [3.857, 8.769, 7.841], [7.368, 6.481, 7.108], [10.01, 6.992, 5.973], [6.176, 10.335, 0.622], [10.42, 10.517, 9.562], [2.961, 6.583, 3.734], [6.113, 10.857, 9.158], [2.705, 3.636, 6.184], [8.077, 10.579, 2.574], [7.281, 6.579, 10.034], [8.37, 9.02, 8.578], [4.911, 7.437, 5.65], [2.471, 0.039, 4.015], [7.343, 3.964, 4.136], [4.27, 2.112, 9.0], [8.588, 1.509, 0.175], [8.385, 1.853, 2.999], [8.409, 1.72, 5.841], [1.577, 5.171, 8.252], [6.464, 2.442, 9.763]], "Te": [[8.371, 6.208, 5.448], [4.834, 6.951, 0.127], [0.798, 0.154, 9.888], [2.382, 5.546, 6.627], [1.506, 6.495, 10.495], [6.391, 5.171, 8.532], [9.044, 7.114, 10.158], [4.441, 3.08, 10.719], [8.351, 10.576, 9.563], [9.248, 3.114, 4.764], [2.88, 4.863, 2.9], [1.503, 1.725, 4.044], [0.99, 3.056, 0.696], [8.217, 8.827, 1.887], [4.845, 7.54, 3.652], [11.215, 8.275, 7.455], [5.848, 1.878, 7.853], [5.634, 3.159, 4.3], [4.886, 10.241, 10.449], [0.189, 6.449, 4.103], [6.629, 10.622, 4.611], [10.033, 1.027, 6.993], [9.658, 1.235, 1.762], [2.89, 10.193, 2.515], [2.602, 2.056, 7.377], [6.001, 0.887, 1.62], [10.56, 4.025, 8.664], [5.641, 8.185, 7.257], [9.964, 9.968, 4.308], [2.791, 10.019, 6.789], [8.249, 5.036, 1.714]]}}, "structure_relaxed_by_dft": {"cubic_cell_side_angstrom": 11.5, "positions_angstrom": {"Al": [[0.375, 9.209, 0.911], [7.958, 3.053, 10.909]], "O": [[6.349, 3.808, 7.475], [8.301, 10.105, 5.661], [10.681, 3.143, 1.685], [2.094, 0.746, 6.025], [3.066, 7.686, 11.205], [5.51, 10.279, 6.162], [6.804, 6.699, 1.708], [1.35, 9.952, 7.831], [4.492, 4.747, 4.367], [11.236, 2.713, 6.499], [1.238, 10.552, 0.138], [5.615, 8.507, 10.787], [11.475, 4.137, 10.57], [4.505, 8.167, 1.793], [5.41, 6.623, 8.234], [2.385, 2.6, 10.816], [4.543, 0.981, 0.493], [0.028, 1.333, 4.066], [3.425, 0.051, 8.159], [0.072, 1.543, 11.455], [4.505, 1.959, 6.662], [3.576, 5.46, 1.442], [7.181, 4.22, 0.485], [10.187, 9.63, 1.247], [3.748, 9.158, 3.986], [8.899, 4.125, 5.909], [0.958, 5.205, 5.227], [11.045, 9.431, 5.911], [0.319, 7.795, 11.393], [6.523, 9.078, 3.862], [10.453, 6.339, 9.393], [1.632, 7.685, 9.001], [9.477, 8.621, 3.661], [5.056, 2.655, 2.679], [10.755, 2.109, 8.921], [1.446, 8.949, 2.294], [0.901, 5.833, 2.684], [3.769, 5.016, 10.118], [1.745, 1.869, 1.955], [8.853, 4.013, 9.747], [9.973, 5.716, 3.924], [1.378, 7.525, 6.416], [5.071, 11.4, 3.099], [8.667, 0.591, 8.162], [9.361, 6.306, 0.559], [4.11, 8.998, 8.052], [8.003, 6.047, 7.503], [10.325, 6.684, 6.223], [6.416, 10.65, 0.667], [10.784, 10.897, 9.746], [3.036, 6.74, 3.92], [6.454, 10.766, 9.356], [2.536, 3.547, 6.173], [8.287, 10.881, 2.796], [7.631, 6.85, 9.971], [8.784, 9.294, 8.723], [4.915, 7.558, 5.838], [2.062, 11.136, 3.605], [7.07, 4.57, 3.575], [4.347, 2.501, 9.102], [8.639, 1.769, 0.393], [8.789, 2.149, 3.273], [9.229, 1.498, 5.783], [1.223, 4.997, 8.186], [6.685, 2.355, 9.968]], "Te": [[8.696, 5.994, 5.585], [4.812, 6.995, 0.312], [0.855, 0.262, 10.26], [2.252, 5.402, 6.717], [1.59, 6.65, 10.544], [6.8, 5.42, 8.813], [9.352, 7.396, 10.501], [4.149, 3.365, 10.858], [8.579, 10.85, 9.638], [10.155, 2.957, 4.84], [2.72, 5.063, 3.064], [1.884, 1.523, 3.852], [0.907, 3.197, 0.639], [8.513, 9.182, 2.051], [4.912, 7.587, 3.838], [0.245, 8.345, 7.645], [6.016, 2.067, 8.134], [5.785, 3.417, 4.279], [5.202, 10.383, 10.729], [0.095, 6.679, 4.29], [6.585, 10.789, 4.703], [10.458, 1.088, 7.324], [9.805, 1.446, 1.838], [3.038, 9.971, 2.394], [2.741, 1.985, 7.367], [5.905, 0.971, 1.752], [10.574, 4.226, 8.924], [5.747, 8.366, 7.336], [9.925, 10.258, 4.708], [3.017, 10.267, 6.874], [8.047, 5.311, 1.772]]}}, "run_times": ["melt and quench on the learned potential PET-MAD-S 1.6 (with VASP's single points, to correct its pressure), 6 runs (98 to 103 atoms): 7,873 to 8,431 s each on 4 vCPUs (AMD EPYC).", "r²SCAN+rVV10 relaxation in VASP, 6 runs (98 to 103 atoms): 347 to 2,510 s each on 16 vCPUs (AMD EPYC).", "r²SCAN response to a field in VASP, 4 runs (100 to 103 atoms): 617 to 2,359 s each on 16 vCPUs (AMD EPYC, Intel Xeon).", "r²SCAN+rVV10 force constants in VASP, 4 runs (100 to 103 atoms): 470 to 685 s each on 16 vCPUs (AMD EPYC, Intel Xeon).", "r²SCAN+rVV10 elastic constants in VASP, 6 runs (98 to 103 atoms): 628 to 1,438 s each on 16 vCPUs (AMD EPYC, Intel Xeon).", "HSE06 levels in VASP, 4 runs (100 to 103 atoms): 133 to 230 s each on 16 vCPUs (AMD EPYC).", "r²SCAN optical spectrum in VASP, 4 runs (100 to 103 atoms): 493 to 1,076 s each on 16 vCPUs (AMD EPYC)."]}